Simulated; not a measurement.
{"formula": "BiScSe3", "space_group": "R3m", "property": "dielectric response", "method": {"name": "r²SCAN perturbation theory for the field, and r²SCAN+rVV10 finite displacements for the vibrations, at 0 K", "program": "dft", "known_error": "In our tests of r²SCAN on salts of Pb or Bi, without spin–orbit coupling, the static permittivity was typically 17% from the measured one and up to 68% (12 crystals), and the electronic permittivity was typically 26% too low where it was over 10 (6 crystals)."}, "notes": ["r²SCAN can greatly overstate the polar distortion of a salt of Pb or Bi, and the frequencies and the static permittivity may then be well off.", "The indices and the reflectance, at normal incidence, hold well below the gap and above the vibrations, and the polarisability is by Clausius and Mossotti's relation. A single permittivity is a mean over directions, and the single index and the reflectance follow from the mean electronic permittivity. The principal indices are listed lowest first, and the birefringence is their spread.", "Tensors have x along a and y in the plane of a and b, and a Born tensor is that of the atom at its site's listed position, with a row for each direction of the field. An element's sites are numbered in the structure's order.", "The listed frequencies are harmonic, at Γ and transverse, with each degenerate set given once. Stability away from Γ wasn't calculated.", "The static permittivity is for a cell that keeps its shape, so it leaves out any part from a piezoelectric strain.", "The remaining notes are on the crystal's structure and ground state.", "Without spin–orbit coupling, the gap in r²SCAN+rVV10 of a compound of Pb, Bi or Po can be far wider than the real one, as it is in PbTe and Bi₂Te₃.", "With spin–orbit coupling a gap in r²SCAN+rVV10 is usually too narrow, so it needn't be nearer the real one than the gap without."], "caution": "Some of these results are doubtful; see the notes after them.", "structure": {"cell": {"a": 3.987, "c": 28.801}, "sites": [["Sc", "3a", 0, 0, 0], ["Bi", "3a", 0, 0, 0.2025], ["Se", "3a", 0, 0, 0.3784], ["Se", "3a", 0, 0, 0.6088], ["Se", "3a", 0, 0, 0.8137]], "relaxed_in": "r²SCAN+rVV10", "starting_structure": "a guess, made by putting other elements into a structure that a learned potential had relaxed, and scaling its cell"}, "values": {"static_permittivity": 28.7, "electronic_permittivity": 10.5, "ionic_permittivity": 18.2, "refractive_index": 3.24, "principal_refractive_indices": [2.854, 3.416, 3.416], "birefringence": 0.562, "reflectance_below_the_gap": 0.279, "electronic_polarisability_Å3_per_formula_unit": 24.0, "static_permittivity_tensor": [[37.5, 0, 0], [0, 37.5, 0], [0, 0, 11.1]], "electronic_permittivity_tensor": [[11.7, 0, 0], [0, 11.7, 0], [0, 0, 8.14]], "born_charges_e": [{"site": "Sc", "mean": 3.8, "tensor": [[4.63, 0, 0], [0, 4.63, 0], [0, 0, 2.13]]}, {"site": "Bi", "mean": 4.25, "tensor": [[5.37, 0, 0], [0, 5.37, 0], [0, 0, 2.0]]}, {"site": "Se1", "mean": -2.7, "tensor": [[-3.13, 0, 0], [0, -3.13, 0], [0, 0, -1.83]]}, {"site": "Se2", "mean": -3.28, "tensor": [[-3.75, 0, 0], [0, -3.75, 0], [0, 0, -2.34]]}, {"site": "Se3", "mean": -2.07, "tensor": [[-3.12, 0, 0], [0, -3.12, 0], [0, 0, 0.05]]}], "infrared_active_frequencies_cm-1": [49, 88, 108, 143, 166, 201, 202, 265], "permittivity_that_each_adds": [5.67, 0.56, 7.11, 1.01, 0.09, 0.06, 3.43, 0.28], "other_optical_frequencies_cm-1": [], "highest_polar_longitudinal_frequency_cm-1": 279}, "ground_state": {"method": "r²SCAN+rVV10", "program": "dft", "energy_above_hull_meV_per_atom": 42, "magnetic_order": "none"}, "notes_on_the_results": {"notes": ["The least direct gap is only 1.45 eV in r²SCAN+rVV10, whose gaps are usually too narrow, and spin–orbit coupling is left out, so the electronic permittivity and the figures that follow from it may be far off.", "Of the 18.2 that the ions add to the mean permittivity, 7.11 comes from the vibration at 108 cm⁻¹ (kinetic energy 85% Se), 5.67 from that at 49 cm⁻¹ (47% Se, 38% Bi and 15% Sc) and 3.43 from that at 202 cm⁻¹ (68% Sc and 32% Se). The polar vibrations' mean frequency, weighted by what each adds and taken over inverse squares, is 76 cm⁻¹.", "The lowest optical vibration's kinetic energy is 47% Se, 38% Bi and 15% Sc, and the highest one's 80% Sc and 19% Se.", "Spin–orbit coupling more than halves the gap in r²SCAN+rVV10, so these values, which leave it out, may be far off."]}, "run_times": {"this_property": ["r²SCAN+rVV10 finite-difference Γ-point phonons with their ground state (5 atoms, 242 k-points): 37 s on 16 vCPUs (AMD EPYC).", "r²SCAN DFPT permittivity and Born charges with their ground state (5 atoms, 242 k-points, further k-points of its own for the field's response): 29 s on 16 vCPUs (AMD EPYC).", "Together these used 18 vCPU-minutes."]}}